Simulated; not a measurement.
{"formula": "As8Te3", "space_group": "R-3m", "property": "orbital make-up of the electronic states", "method": {"name": "r²SCAN+rVV10, with Löwdin's projections of the states", "program": "our DFT code", "known_error": "In our tests on 61 crystals, our DFT code and VASP agreed within 0.05 eV on a centre and 1 point on a share nine times in ten, but another choice of orbitals often changes a share by 10 to 60% of itself, and typically moves a centre by 0.1 eV, or by 0.3 for an early metal's d and 0.7 for a metal's p."}, "notes": ["Our DFT code projects the states on free atoms' orbitals, made orthogonal by Löwdin's method, and our own script averages over energy, so counts and shares are approximate.", "A shell's centre is the mean energy of the middle 80% of its filled states, over all its element's atoms, and its marks are the means around their 10% and 90% points. Its count includes its share of the bonds, so a formally empty shell has one too.", "Energies are from the Fermi level, and states are counted down to −17 eV. A shell may have gaps between its marks, so its centre is a mean and needn't be a level. Weight in a distant band can pull a mark far out, and the centre too.", "Densities of states are of both spins, and are converged to about 5%, except beside narrow peaks and in dips. Those at the Fermi level are averaged over about 0.1 eV, so beside a steep edge they take in its tail.", "The rest of the states lies in shells that aren't named, such as most elements' outer s, or in no orbital, as between the atoms.", "These states are calculated without spin–orbit coupling, which would split Te 5p."], "structure": {"cell": {"a": 3.888, "c": 61.646}, "sites": [["As", "6c", 0, 0, 0.1015], ["As", "6c", 0, 0, 0.1766], ["As", "6c", 0, 0, 0.3644], ["As", "6c", 0, 0, 0.455], ["Te", "3a", 0, 0, 0], ["Te", "6c", 0, 0, 0.2756]], "relaxed_in": "r²SCAN+rVV10", "starting_structure": "a calculated one from the Alexandria database"}, "values": {"filled_shells": {"As 4s": {"electrons_per_atom": 1.8, "centre_eV": -11.23, "lower_mark_eV": -14.2, "upper_mark_eV": -4.5}, "As 4p": {"electrons_per_atom": 3.1, "centre_eV": -4.26, "lower_mark_eV": -9.8, "upper_mark_eV": -1.7}, "Te 5s": {"electrons_per_atom": 1.9, "centre_eV": -11.75, "lower_mark_eV": -14.2, "upper_mark_eV": -6.9}, "Te 5p": {"electrons_per_atom": 4.0, "centre_eV": -3.49, "lower_mark_eV": -7.7, "upper_mark_eV": -1.1}}, "states_at_the_fermi_level_per_eV_per_atom": 0.076, "mean_states_per_eV_per_atom_in_ranges_from_the_fermi_level": {"−1.5 to 0 eV": 0.3, "−0.3 to 0 eV": 0.064, "0 to 0.3 eV": 0.18, "0 to 1.5 eV": 0.53}, "shares_at_the_fermi_level_percent": {"As 4p": 65, "Te 5p": 16, "As 4s": 11, "Te 5s": 4, "the rest": 4}, "states_at_the_fermi_level_per_eV_per_atom_of_its_element": {"As 4s": 0.012, "As 4p": 0.068, "Te 5s": 0.01, "Te 5p": 0.044}}, "ground_state": {"method": "r²SCAN+rVV10", "program": "our DFT code", "energy_above_hull_meV_per_atom": 46, "magnetic_order": "none"}, "notes_on_the_results": {"notes": ["Within 1.5 eV of the Fermi level the density of states, per eV and atom and averaged over about 0.1 eV, is highest (0.86) at +0.90 eV. Within 1.5 eV of the Fermi level it is lowest (0.058) at −0.05 eV."]}, "run_times": {"this_property": ["Our DFT code, r²SCAN+rVV10 single point with density of states (11 atoms, 11×11×11 k-mesh, 20×20×20 k-mesh for the density of states): 97 s on 16 vCPUs (AMD EPYC)."]}}